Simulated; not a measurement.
{"formula": "PdGeS3", "space_group": "C2/m", "property": "point defect", "of": {"defect": "Sb on Ge's site"}, "method": {"name": "DD-RSH-CAM supercell at one k-point, with the atoms held where r²SCAN+rVV10 left them after a search in PBEsol, and corrected for its size", "program": "VASP 6.6.1, with our DFT code for the band gap and the permittivities, and pydefect 0.10.1 for the correction", "known_error": "Seventeen donors' levels were 0.19 eV from measured ones on average, but the six deeper than 0.1 eV were 0.4 off and the worst 1.7."}, "notes": ["Charges from +1 to −1 were calculated, in a supercell of 50 atoms whose images lie 9.9 Å apart. There, at one mean-value k-point, away from Γ, VASP relaxed nine defect structures with PBEsol, and then, with r²SCAN+rVV10, the best at each charge that the defect held. A relaxation stops, often at its first step in the second functional, once it is predicted to gain under 4 meV more in the first or 8 meV in the second, and that gain is counted. One that runs out of steps may have up to 50 meV left. The size correction (after Kumagai and Oba) uses a static permittivity of 5.9 to 11.2 by axis.", "VASP then ran DD-RSH-CAM on three of the defect's structures and on the perfect cell, with the atoms held. Those are the states that were stable in r²SCAN or might become so, and the hybrid hasn't tested any other charge. The valence-band top is the perfect cell's highest level, moved by r²SCAN's step from its k-point to the true top, and the gap of 2.7 eV is DD-RSH-CAM's by our DFT code. DD-RSH-CAM's share of exact exchange falls from 100% at short range to 14% at long range, which is the inverse of the crystal's electronic permittivity, and is half way between at 0.4 Å. Where a band edge is made of d levels whose shell isn't full, DD-RSH-CAM's gap can be far too wide: by 1 to 3 eV in the monoxides from MnO to NiO (Liu et al., 2020, J. Phys.: Condens. Matter 32, 015502). In our tests it is 0.7 eV too wide in TiO₂, whose shell is empty, and in LiCoO₂, whose cobalt has no moment, it is 6.5 eV where HSE06 gives 4.2.", "Only the nearest neighbours are listed, so longer bonds may be left out.", "The remaining notes are on the crystal's structure and ground state.", "The gap in r²SCAN+rVV10 is typically 20 to 30% too narrow, by our tests."], "structure": {"cell": {"a": 14.185, "b": 3.462, "c": 9.102, "beta": 106.76}, "sites": [["Pd", "4i", 0.1137, 0, 0.4724], ["Ge", "4i", 0.4145, 0, 0.1917], ["S", "4i", 0.1289, 0, 0.9679], ["S", "4i", 0.3227, 0, 0.3543], ["S", "4i", 0.4221, 0, 0.7073]], "relaxed_in": "r²SCAN+rVV10", "starting_structure": "a calculated one from the Materials Project"}, "values": {"host_band_gap_eV": 2.73, "stable_charges": [1, 0, -1], "transition_levels": [{"charges": "+1/0", "above_valence_band_eV": 1.83, "below_conduction_band_eV": 0.9}, {"charges": "0/-1", "above_valence_band_eV": 2.1, "below_conduction_band_eV": 0.63}]}, "ground_state": {"method": "r²SCAN+rVV10", "program": "our DFT code", "energy_above_hull_meV_per_atom": 0, "magnetic_order": "none"}, "notes_on_the_results": {"notes": ["As the Fermi level rises through the gap, the defect's charge goes from +1 to 0, then −1. (+1/0) lies 1.83 eV above the valence-band top and 0.90 eV below the conduction-band bottom. (0/−1) lies 2.10 eV above the valence-band top and 0.63 eV below the conduction-band bottom.", "Counting from the valence-band top, the study from r²SCAN+rVV10's energies, in HSE06's gap of 2.2 eV, has (+1/0) at 1.28 eV; (0/−1) at 1.71 eV. That puts (+1/0) 0.95 eV and (0/−1) 0.51 eV below HSE06's conduction-band bottom.", "At a charge of +1, it has 4 S at 2.37 to 2.41 Å, where Ge had 4 S at 2.23 Å. At a charge of 0, with one unpaired electron and 75% of the atoms' spin on two S and one Sb, it has 4 S at 2.44 to 2.59 Å, where Ge had 4 S at 2.23 Å, and lies 0.3 Å off the site. At a charge of −1, it has 4 S at 2.51 to 2.67 Å, where Ge had 4 S at 2.23 Å, and lies 0.4 Å off the site."]}, "run_times": {"this_property": ["Our DFT code, r²SCAN DFPT permittivity and Born charges with their ground state (10 atoms, 81 k-points, 192-point k-mesh for the density and further k-points of its own for the field's response): 35 s on 16 vCPUs (AMD EPYC).", "Our DFT code, RPA@r²SCAN dielectric matrix at one q-point with its ground state (10 atoms, 3 k-points, 893 empty bands, 150 eV screening cutoff): 16 s on 16 vCPUs (AMD EPYC).", "Our DFT code, DD-RSH-CAM single point (10 atoms, 81 k-points): 1.8 min on 16 vCPUs (AMD EPYC).", "Our DFT code, DD-RSH-CAM's screened stand-in single point with band energies (10 atoms, 81 k-points, bands at 5 k-points): 2.1 min on 16 vCPUs (AMD EPYC).", "Our DFT code, r²SCAN single point, 2 runs (10 atoms): 12 s (60 k-points) and 22 s (225 k-points) on 4 vCPUs (AMD EPYC).", "Our DFT code, r²SCAN single point with band energies (10 atoms, 60 k-points, bands at 104 k-points): 7 s on 16 vCPUs (AMD EPYC).", "Our DFT code, r²SCAN single point with band energies, 3 runs (10 atoms): from 9 s (96 k-points, bands at 4 k-points) to 12 s (60 k-points, bands at 52 k-points) on 4 vCPUs (AMD EPYC), summing to 33 s.", "Our DFT code, HSE06 single point with band energies (10 atoms, 81 k-points, bands at 5 k-points): 1.8 min on 16 vCPUs (AMD EPYC).", "Our DFT code, r²SCAN DFPT Γ-point phonons, permittivity and Born charges with their ground state (10 atoms, 81 k-points, 192-point k-mesh for the density and further k-points of its own for the field's response): 65 s on 16 vCPUs (AMD EPYC).", "pydefect, finite-size charge corrections, 10 runs: 2 to 3 s each on 4 vCPUs, summing to 27 s.", "Its runs, timed or not, include those on the perfect crystal, and the semilocal search for the defect's structures."]}}